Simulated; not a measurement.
{"series": "A molecule breaks one of a surface atom's bonds (the etchant: HF; the surface: α-cristobalite SiO₂(101) with 4.9 single silanols per nm²; the site: 1; the bond: to *O (a back bond); the atom's end groups: H; the atom's bonds to the solid: 3)", "what_changes": "the proton's relay", "about": "These values are gathered from the members' own records, and the series may have further members that aren't given here. A pair of members is compared in the methods that have both. The methods disagree on it if two put it in opposite orders, each by more than any stated margin, and it's otherwise too close to tell if one is within that margin. Signs are counted likewise. A percentage is null where the mean size is within the margin. Agreement between methods doesn't show that they're right.", "quantities": [{"quantity": "the barrier from the lowest earlier minimum on the surface to the saddle, in eV", "methods_and_checks": ["Plane-wave PAW DFT on slabs in VASP 6.6.1, with no zero-point terms. A learned potential proposed the structures, r²SCAN+rVV10 converged them, and any other method is a single point on those. Where 17 saddles from the same search were set against experiments, mostly for small molecules on silicon and metals, r²SCAN+rVV10's energy from the gas was off by 0.38 eV on average (70% of their mean size), and too low in 16. Against seven measured activation energies of eliminations from silanes, halodisilanes and germanes in the gas, r²SCAN+rVV10 with zero-point terms was off by 0.18 eV on average (8%), and missed our mark on the changes between like reactions (0.28 eV off, or about 100% of their mean size). On those molecules ωB97M-V (7%) and CCSD(T) (5%) met our marks. The highest step of one atom's removal didn't predict the measured activation energies of eight whole etches of Si and SiO₂, and missed our mark. Three of those, all by halogens or their atoms, had a stage for which no path to a stable product was found, and the other five were off by 0.8 eV on average (about 80%). These checks, and any counts of repeated searches, are from calculations in our DFT code, another code. The quickest 26 of 28 steps that were searched afresh in both codes had the same sort of outcome, though in one a search found only a part of the path. Their r²SCAN+rVV10 barriers and other energies differed by a mean 0.018 eV (under 2%), and by at most 0.05 eV but for two reaction energies (0.13 and 0.28 eV), whose searches probably found different products. The other 2 weren't compared. RPBE has no dispersion term, so can put a state that dispersion binds, as it does a large adsorbed molecule, far too high. The methods' agreement is therefore also counted without it. A value “on a cluster” is a hybrid's on the slab, corrected to the named method on a cluster that is cut from it, and so isn't independent of that hybrid's."], "members": [{"member": "H₂O", "r²SCAN+rVV10": 1.12, "CCSD(T) on a cluster": 1.33, "HSE06-D3(BJ)": 1.25, "rev-vdW-DF2": 1.13, "RPBE": 1.37, "ωB97M-V on a cluster": 1.22}, {"member": "none", "r²SCAN+rVV10": 1.46, "CCSD(T) on a cluster": 1.65, "HSE06-D3(BJ)": 1.53, "rev-vdW-DF2": 1.4, "RPBE": 1.49, "ωB97M-V on a cluster": 1.53}], "agreement": {"margin": 0.03, "all methods but CCSD(T) on a cluster and RPBE and ωB97M-V on a cluster": {"on_each_member's_sign": {"agree": 2, "disagree": 0}, "on_each_pair's_order": {"agree": 1, "disagree": 0}}, "all methods": {"on_each_member's_sign": {"agree": 2, "disagree": 0}, "on_each_pair's_order": {"agree": 1, "disagree": 0}}, "HSE06-D3(BJ) against r²SCAN+rVV10": {"on_each_member's_sign": {"agree": 2, "disagree": 0}, "on_each_pair's_order": {"agree": 1, "disagree": 0}, "mean_difference": 0.1, "mean_absolute_difference_as_percent_of_the_mean_size": 7.8, "mean_absolute_difference_in_changes_between_members_as_percent_of_their_mean_size": 17.6}, "rev-vdW-DF2 against r²SCAN+rVV10": {"on_each_member's_sign": {"agree": 2, "disagree": 0}, "on_each_pair's_order": {"agree": 1, "disagree": 0}, "mean_difference": -0.025, "mean_absolute_difference_as_percent_of_the_mean_size": 2.7, "mean_absolute_difference_in_changes_between_members_as_percent_of_their_mean_size": 20.6}, "CCSD(T) on a cluster against r²SCAN+rVV10": {"on_each_member's_sign": {"agree": 2, "disagree": 0}, "on_each_pair's_order": {"agree": 1, "disagree": 0}, "mean_difference": 0.2, "mean_absolute_difference_as_percent_of_the_mean_size": 15.5, "mean_absolute_difference_in_changes_between_members_as_percent_of_their_mean_size": 5.9}, "RPBE against r²SCAN+rVV10": {"on_each_member's_sign": {"agree": 2, "disagree": 0}, "on_each_pair's_order": {"agree": 1, "disagree": 0}, "mean_difference": 0.14, "mean_absolute_difference_as_percent_of_the_mean_size": 10.9, "mean_absolute_difference_in_changes_between_members_as_percent_of_their_mean_size": 64.7}, "ωB97M-V on a cluster against r²SCAN+rVV10": {"on_each_member's_sign": {"agree": 2, "disagree": 0}, "on_each_pair's_order": {"agree": 1, "disagree": 0}, "mean_difference": 0.085, "mean_absolute_difference_as_percent_of_the_mean_size": 6.6, "mean_absolute_difference_in_changes_between_members_as_percent_of_their_mean_size": 8.8}}}, {"quantity": "the largest rise on the whole way from the reactants to the products, any desorption included, in eV", "methods_and_checks": ["Plane-wave PAW DFT on slabs in VASP 6.6.1, with no zero-point terms. A learned potential proposed the structures, r²SCAN+rVV10 converged them, and any other method is a single point on those. Where 17 saddles from the same search were set against experiments, mostly for small molecules on silicon and metals, r²SCAN+rVV10's energy from the gas was off by 0.38 eV on average (70% of their mean size), and too low in 16. Against seven measured activation energies of eliminations from silanes, halodisilanes and germanes in the gas, r²SCAN+rVV10 with zero-point terms was off by 0.18 eV on average (8%), and missed our mark on the changes between like reactions (0.28 eV off, or about 100% of their mean size). On those molecules ωB97M-V (7%) and CCSD(T) (5%) met our marks. The highest step of one atom's removal didn't predict the measured activation energies of eight whole etches of Si and SiO₂, and missed our mark. Three of those, all by halogens or their atoms, had a stage for which no path to a stable product was found, and the other five were off by 0.8 eV on average (about 80%). These checks, and any counts of repeated searches, are from calculations in our DFT code, another code. The quickest 26 of 28 steps that were searched afresh in both codes had the same sort of outcome, though in one a search found only a part of the path. Their r²SCAN+rVV10 barriers and other energies differed by a mean 0.018 eV (under 2%), and by at most 0.05 eV but for two reaction energies (0.13 and 0.28 eV), whose searches probably found different products. The other 2 weren't compared. RPBE has no dispersion term, so can put a state that dispersion binds, as it does a large adsorbed molecule, far too high. The methods' agreement is therefore also counted without it. A value “on a cluster” is a hybrid's on the slab, corrected to the named method on a cluster that is cut from it, and so isn't independent of that hybrid's."], "members": [{"member": "H₂O", "note": "It includes the relay's own desorption. In r²SCAN+rVV10 its surface after the step lies 0.49 eV above the lowest product found, so a better way to the gas may need up to that much less.", "r²SCAN+rVV10": 1.34, "CCSD(T) on a cluster": 1.33, "HSE06-D3(BJ)": 1.38, "rev-vdW-DF2": 1.41, "RPBE": 1.37, "ωB97M-V on a cluster": 1.29}, {"member": "none", "r²SCAN+rVV10": 1.46, "CCSD(T) on a cluster": 1.65, "HSE06-D3(BJ)": 1.53, "rev-vdW-DF2": 1.4, "RPBE": 1.49, "ωB97M-V on a cluster": 1.53}], "agreement": {"margin": 0.03, "all methods but CCSD(T) on a cluster and RPBE and ωB97M-V on a cluster": {"on_each_member's_sign": {"agree": 2, "disagree": 0}, "on_each_pair's_order": {"agree": 0, "disagree": 0, "too_close_to_tell": 1}}, "all methods": {"on_each_member's_sign": {"agree": 2, "disagree": 0}, "on_each_pair's_order": {"agree": 0, "disagree": 0, "too_close_to_tell": 1}}, "HSE06-D3(BJ) against r²SCAN+rVV10": {"on_each_member's_sign": {"agree": 2, "disagree": 0}, "on_each_pair's_order": {"agree": 1, "disagree": 0}, "mean_difference": 0.055, "mean_absolute_difference_as_percent_of_the_mean_size": 3.9, "mean_absolute_difference_in_changes_between_members_as_percent_of_their_mean_size": 25.0}, "rev-vdW-DF2 against r²SCAN+rVV10": {"on_each_member's_sign": {"agree": 2, "disagree": 0}, "on_each_pair's_order": {"agree": 0, "disagree": 0, "too_close_to_tell": 1}, "mean_difference": 0.005, "mean_absolute_difference_as_percent_of_the_mean_size": 4.6, "mean_absolute_difference_in_changes_between_members_as_percent_of_their_mean_size": 108.3}, "CCSD(T) on a cluster against r²SCAN+rVV10": {"on_each_member's_sign": {"agree": 2, "disagree": 0}, "on_each_pair's_order": {"agree": 1, "disagree": 0}, "mean_difference": 0.09, "mean_absolute_difference_as_percent_of_the_mean_size": 7.1, "mean_absolute_difference_in_changes_between_members_as_percent_of_their_mean_size": 166.7}, "RPBE against r²SCAN+rVV10": {"on_each_member's_sign": {"agree": 2, "disagree": 0}, "on_each_pair's_order": {"agree": 1, "disagree": 0}, "mean_difference": 0.03, "mean_absolute_difference_as_percent_of_the_mean_size": 2.1, "mean_absolute_difference_in_changes_between_members_as_percent_of_their_mean_size": 0.0}, "ωB97M-V on a cluster against r²SCAN+rVV10": {"on_each_member's_sign": {"agree": 2, "disagree": 0}, "on_each_pair's_order": {"agree": 1, "disagree": 0}, "mean_difference": 0.01, "mean_absolute_difference_as_percent_of_the_mean_size": 4.3, "mean_absolute_difference_in_changes_between_members_as_percent_of_their_mean_size": 100.0}}}, {"quantity": "the saddle's energy from the gas, in eV", "methods_and_checks": ["Plane-wave PAW DFT on slabs in VASP 6.6.1, with no zero-point terms. A learned potential proposed the structures, r²SCAN+rVV10 converged them, and any other method is a single point on those. Where 17 saddles from the same search were set against experiments, mostly for small molecules on silicon and metals, r²SCAN+rVV10's energy from the gas was off by 0.38 eV on average (70% of their mean size), and too low in 16. Against seven measured activation energies of eliminations from silanes, halodisilanes and germanes in the gas, r²SCAN+rVV10 with zero-point terms was off by 0.18 eV on average (8%), and missed our mark on the changes between like reactions (0.28 eV off, or about 100% of their mean size). On those molecules ωB97M-V (7%) and CCSD(T) (5%) met our marks. The highest step of one atom's removal didn't predict the measured activation energies of eight whole etches of Si and SiO₂, and missed our mark. Three of those, all by halogens or their atoms, had a stage for which no path to a stable product was found, and the other five were off by 0.8 eV on average (about 80%). These checks, and any counts of repeated searches, are from calculations in our DFT code, another code. The quickest 26 of 28 steps that were searched afresh in both codes had the same sort of outcome, though in one a search found only a part of the path. Their r²SCAN+rVV10 barriers and other energies differed by a mean 0.018 eV (under 2%), and by at most 0.05 eV but for two reaction energies (0.13 and 0.28 eV), whose searches probably found different products. The other 2 weren't compared. RPBE has no dispersion term, so can put a state that dispersion binds, as it does a large adsorbed molecule, far too high. The methods' agreement is therefore also counted without it. A value “on a cluster” is a hybrid's on the slab, corrected to the named method on a cluster that is cut from it, and so isn't independent of that hybrid's."], "members": [{"member": "H₂O", "r²SCAN+rVV10": -0.24, "CCSD(T) on a cluster": 0.13, "HSE06-D3(BJ)": -0.04, "rev-vdW-DF2": -0.16, "RPBE": 0.59, "ωB97M-V on a cluster": -0.03}, {"member": "none", "r²SCAN+rVV10": 0.78, "CCSD(T) on a cluster": 1.02, "HSE06-D3(BJ)": 0.89, "rev-vdW-DF2": 0.76, "RPBE": 1.1, "ωB97M-V on a cluster": 0.89}], "agreement": {"margin": 0.03, "all methods but CCSD(T) on a cluster and RPBE and ωB97M-V on a cluster": {"on_each_member's_sign": {"agree": 2, "disagree": 0}, "on_each_pair's_order": {"agree": 1, "disagree": 0}}, "all methods": {"on_each_member's_sign": {"agree": 1, "disagree": 1}, "on_each_pair's_order": {"agree": 1, "disagree": 0}}, "HSE06-D3(BJ) against r²SCAN+rVV10": {"on_each_member's_sign": {"agree": 2, "disagree": 0}, "on_each_pair's_order": {"agree": 1, "disagree": 0}, "mean_difference": 0.155, "mean_absolute_difference_as_percent_of_the_mean_size": 30.4, "mean_absolute_difference_in_changes_between_members_as_percent_of_their_mean_size": 8.8}, "rev-vdW-DF2 against r²SCAN+rVV10": {"on_each_member's_sign": {"agree": 2, "disagree": 0}, "on_each_pair's_order": {"agree": 1, "disagree": 0}, "mean_difference": 0.03, "mean_absolute_difference_as_percent_of_the_mean_size": 9.8, "mean_absolute_difference_in_changes_between_members_as_percent_of_their_mean_size": 9.8}, "CCSD(T) on a cluster against r²SCAN+rVV10": {"on_each_member's_sign": {"agree": 1, "disagree": 1}, "on_each_pair's_order": {"agree": 1, "disagree": 0}, "mean_difference": 0.305, "mean_absolute_difference_as_percent_of_the_mean_size": 59.8, "mean_absolute_difference_in_changes_between_members_as_percent_of_their_mean_size": 12.7}, "RPBE against r²SCAN+rVV10": {"on_each_member's_sign": {"agree": 1, "disagree": 1}, "on_each_pair's_order": {"agree": 1, "disagree": 0}, "mean_difference": 0.575, "mean_absolute_difference_as_percent_of_the_mean_size": 112.7, "mean_absolute_difference_in_changes_between_members_as_percent_of_their_mean_size": 50.0}, "ωB97M-V on a cluster against r²SCAN+rVV10": {"on_each_member's_sign": {"agree": 1, "disagree": 0, "too_close_to_tell": 1}, "on_each_pair's_order": {"agree": 1, "disagree": 0}, "mean_difference": 0.16, "mean_absolute_difference_as_percent_of_the_mean_size": 31.4, "mean_absolute_difference_in_changes_between_members_as_percent_of_their_mean_size": 9.8}}}, {"quantity": "the adsorption energy, in eV", "methods_and_checks": ["Plane-wave PAW DFT on slabs in VASP 6.6.1, with no zero-point terms. A learned potential proposed the structures, r²SCAN+rVV10 converged them, and any other method is a single point on those. Where 17 saddles from the same search were set against experiments, mostly for small molecules on silicon and metals, r²SCAN+rVV10's energy from the gas was off by 0.38 eV on average (70% of their mean size), and too low in 16. Against seven measured activation energies of eliminations from silanes, halodisilanes and germanes in the gas, r²SCAN+rVV10 with zero-point terms was off by 0.18 eV on average (8%), and missed our mark on the changes between like reactions (0.28 eV off, or about 100% of their mean size). On those molecules ωB97M-V (7%) and CCSD(T) (5%) met our marks. The highest step of one atom's removal didn't predict the measured activation energies of eight whole etches of Si and SiO₂, and missed our mark. Three of those, all by halogens or their atoms, had a stage for which no path to a stable product was found, and the other five were off by 0.8 eV on average (about 80%). These checks, and any counts of repeated searches, are from calculations in our DFT code, another code. The quickest 26 of 28 steps that were searched afresh in both codes had the same sort of outcome, though in one a search found only a part of the path. Their r²SCAN+rVV10 barriers and other energies differed by a mean 0.018 eV (under 2%), and by at most 0.05 eV but for two reaction energies (0.13 and 0.28 eV), whose searches probably found different products. The other 2 weren't compared. RPBE has no dispersion term, so can put a state that dispersion binds, as it does a large adsorbed molecule, far too high. The methods' agreement is therefore also counted without it. A value “on a cluster” is a hybrid's on the slab, corrected to the named method on a cluster that is cut from it, and so isn't independent of that hybrid's."], "members": [{"member": "H₂O", "r²SCAN+rVV10": -1.36, "CCSD(T) on a cluster": -1.2, "HSE06-D3(BJ)": -1.29, "rev-vdW-DF2": -1.29, "RPBE": -0.79, "ωB97M-V on a cluster": -1.24}, {"member": "none", "r²SCAN+rVV10": -0.69, "CCSD(T) on a cluster": -0.63, "HSE06-D3(BJ)": -0.64, "rev-vdW-DF2": -0.64, "RPBE": -0.39, "ωB97M-V on a cluster": -0.64}], "agreement": {"margin": 0.03, "all methods but CCSD(T) on a cluster and RPBE and ωB97M-V on a cluster": {"on_each_member's_sign": {"agree": 2, "disagree": 0}, "on_each_pair's_order": {"agree": 1, "disagree": 0}}, "all methods": {"on_each_member's_sign": {"agree": 2, "disagree": 0}, "on_each_pair's_order": {"agree": 1, "disagree": 0}}, "HSE06-D3(BJ) against r²SCAN+rVV10": {"on_each_member's_sign": {"agree": 2, "disagree": 0}, "on_each_pair's_order": {"agree": 1, "disagree": 0}, "mean_difference": 0.06, "mean_absolute_difference_as_percent_of_the_mean_size": 5.9, "mean_absolute_difference_in_changes_between_members_as_percent_of_their_mean_size": 3.0}, "rev-vdW-DF2 against r²SCAN+rVV10": {"on_each_member's_sign": {"agree": 2, "disagree": 0}, "on_each_pair's_order": {"agree": 1, "disagree": 0}, "mean_difference": 0.06, "mean_absolute_difference_as_percent_of_the_mean_size": 5.9, "mean_absolute_difference_in_changes_between_members_as_percent_of_their_mean_size": 3.0}, "CCSD(T) on a cluster against r²SCAN+rVV10": {"on_each_member's_sign": {"agree": 2, "disagree": 0}, "on_each_pair's_order": {"agree": 1, "disagree": 0}, "mean_difference": 0.11, "mean_absolute_difference_as_percent_of_the_mean_size": 10.7, "mean_absolute_difference_in_changes_between_members_as_percent_of_their_mean_size": 14.9}, "RPBE against r²SCAN+rVV10": {"on_each_member's_sign": {"agree": 2, "disagree": 0}, "on_each_pair's_order": {"agree": 1, "disagree": 0}, "mean_difference": 0.435, "mean_absolute_difference_as_percent_of_the_mean_size": 42.4, "mean_absolute_difference_in_changes_between_members_as_percent_of_their_mean_size": 40.3}, "ωB97M-V on a cluster against r²SCAN+rVV10": {"on_each_member's_sign": {"agree": 2, "disagree": 0}, "on_each_pair's_order": {"agree": 1, "disagree": 0}, "mean_difference": 0.085, "mean_absolute_difference_as_percent_of_the_mean_size": 8.3, "mean_absolute_difference_in_changes_between_members_as_percent_of_their_mean_size": 10.4}}}, {"quantity": "the reaction energy, in eV", "methods_and_checks": ["Plane-wave PAW DFT on slabs in VASP 6.6.1, with no zero-point terms. A learned potential proposed the structures, r²SCAN+rVV10 converged them, and any other method is a single point on those. Where 17 saddles from the same search were set against experiments, mostly for small molecules on silicon and metals, r²SCAN+rVV10's energy from the gas was off by 0.38 eV on average (70% of their mean size), and too low in 16. Against seven measured activation energies of eliminations from silanes, halodisilanes and germanes in the gas, r²SCAN+rVV10 with zero-point terms was off by 0.18 eV on average (8%), and missed our mark on the changes between like reactions (0.28 eV off, or about 100% of their mean size). On those molecules ωB97M-V (7%) and CCSD(T) (5%) met our marks. The highest step of one atom's removal didn't predict the measured activation energies of eight whole etches of Si and SiO₂, and missed our mark. Three of those, all by halogens or their atoms, had a stage for which no path to a stable product was found, and the other five were off by 0.8 eV on average (about 80%). These checks, and any counts of repeated searches, are from calculations in our DFT code, another code. The quickest 26 of 28 steps that were searched afresh in both codes had the same sort of outcome, though in one a search found only a part of the path. Their r²SCAN+rVV10 barriers and other energies differed by a mean 0.018 eV (under 2%), and by at most 0.05 eV but for two reaction energies (0.13 and 0.28 eV), whose searches probably found different products. The other 2 weren't compared. RPBE has no dispersion term, so can put a state that dispersion binds, as it does a large adsorbed molecule, far too high. The methods' agreement is therefore also counted without it. A value “on a cluster” is a hybrid's on the slab, corrected to the named method on a cluster that is cut from it, and so isn't independent of that hybrid's. A relay comes back unchanged, so it can't change this energy. Any differences here only show which forms of the surface and the product each case's search found."], "members": [{"member": "H₂O", "note": "It's to the lowest product found, which is at another bond or site than the path. The path's own is -0.02 eV in r²SCAN+rVV10.", "r²SCAN+rVV10": -0.51, "HSE06-D3(BJ)": -0.38, "rev-vdW-DF2": -0.42, "RPBE": -0.14}, {"member": "none", "note": "It's to the lowest product found, which is at another bond or site than the path. The path's own is -0.02 eV in r²SCAN+rVV10.", "r²SCAN+rVV10": -0.47, "HSE06-D3(BJ)": -0.33, "rev-vdW-DF2": -0.38, "RPBE": -0.07}], "agreement": {"margin": 0.03, "all methods but RPBE": {"on_each_member's_sign": {"agree": 2, "disagree": 0}, "on_each_pair's_order": {"agree": 1, "disagree": 0}}, "all methods": {"on_each_member's_sign": {"agree": 2, "disagree": 0}, "on_each_pair's_order": {"agree": 1, "disagree": 0}}, "HSE06-D3(BJ) against r²SCAN+rVV10": {"on_each_member's_sign": {"agree": 2, "disagree": 0}, "on_each_pair's_order": {"agree": 1, "disagree": 0}, "mean_difference": 0.135, "mean_absolute_difference_as_percent_of_the_mean_size": 27.6, "mean_absolute_difference_in_changes_between_members_as_percent_of_their_mean_size": 25.0}, "rev-vdW-DF2 against r²SCAN+rVV10": {"on_each_member's_sign": {"agree": 2, "disagree": 0}, "on_each_pair's_order": {"agree": 1, "disagree": 0}, "mean_difference": 0.09, "mean_absolute_difference_as_percent_of_the_mean_size": 18.4, "mean_absolute_difference_in_changes_between_members_as_percent_of_their_mean_size": 0.0}, "RPBE against r²SCAN+rVV10": {"on_each_member's_sign": {"agree": 2, "disagree": 0}, "on_each_pair's_order": {"agree": 1, "disagree": 0}, "mean_difference": 0.385, "mean_absolute_difference_as_percent_of_the_mean_size": 78.6, "mean_absolute_difference_in_changes_between_members_as_percent_of_their_mean_size": 75.0}}}]}